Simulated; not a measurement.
{"formula": "Zn2BeO3", "space_group": "Imm2", "property": "second-order optical susceptibility", "method": {"name": "r²SCAN perturbation theory to third order, for the electrons at low frequency with the ions held", "program": "The DFT code, with our own scripts for the figures over directions", "known_error": "In our tests on 17 crystals with gaps over 1.5 eV in r²SCAN, a main entry was typically 15% from the one measured with infrared light and at worst 3 times it, in NaNO₂, and small entries were far rougher."}, "notes": ["The response has local fields but no excitons, and keeps r²SCAN's own gap, which is about 2.3 eV on its k-mesh, though a mesh can miss the band edges.", "d is half of χ⁽²⁾, in Voigt's notation with x, y and z along a, b and c. Symmetry, and Kleinman's at low frequency, gives the entries that aren't listed, and all change sign in the inverted crystal.", "A powder's d is Kurtz and Perry's root mean square over orientations, which ignores phase matching. The largest d is a size, without its sign.", "Miller's ratio is the powder's d over the cube of the mean linear susceptibility.", "r²SCAN can make the gap of an oxide of Zn far too narrow and the electrons' response too large, as in our tests it made ZnO's d₃₃ three times what Zu et al. (arXiv:2304.14532) measured.", "The remaining notes are on the crystal's structure and ground state.", "The gap of an oxide of Zn, Cd, In or tetravalent Sn in r²SCAN is often half the real one."], "structure": {"cell": {"a": 2.985, "b": 9.104, "c": 4.371}, "sites": [["Zn", "4d", 0, 0.3382, 0], ["Be", "2a", 0, 0, 0.0028], ["O", "2b", 0, 0.5, 0.298], ["O", "4d", 0, 0.1483, 0.2114]], "relaxed_in": "r²SCAN", "starting_structure": "a calculated one from the Alexandria database"}, "values": {"powder_d_pm_per_V": 3.82, "largest_d_with_pump_and_harmonic_polarised_alike_pm_per_V": 6.71, "light_polarised_for_that_d": "at θ = 50° from z and φ = 0° from x", "d_pm_per_V": {"d31": 5.24, "d33": 2.91, "d32": -1.92}, "refractive_indices_for_light_polarised": {"along a": 1.93, "along b": 1.944, "along c": 1.949}, "miller_ratio_pm_per_V": 0.18}, "ground_state": {"method": "r²SCAN", "program": "dft", "energy_above_hull_meV_per_atom": 64, "magnetic_order": "none"}, "run_times": {"this_property": ["r²SCAN DFPT Raman tensors and χ⁽²⁾ with their ground state (6 atoms, 144 k-points, 576-point k-mesh for the density and further k-points of its own for the field's response): 44 s on 16 vCPUs (AMD EPYC)."]}}